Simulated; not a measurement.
{"material": "amorphous Al₆₄P₂₅B₁₁ oxide", "family": "silicate glasses and oxynitrides", "design": {"base": "Al", "second": "P", "second_percent": 25, "third": "B", "third_percent": 11, "fourth": null, "fourth_percent": 0, "nitrogen": 0}, "nominal_atomic_percent": {"Al": 23.27, "B": 4.0, "O": 63.64, "P": 9.09}, "method": "One cell of this glass, which learned potentials quenched from the melt and DFT then relaxed. One cell's values scatter about the glass's. Springs kept the hot anions from pairing. So fast a quench leaves more disorder than a real glass has, and the composition may really crystallise or unmix. VASP then calculated the cells in r²SCAN+rVV10 at one k-point, without spin. A learned potential proposes how the ions follow a strain or a field, and directions in which it slides are pinned. That can leave one cell's modulus a fifth too high. The moduli are Voigt's averages, an upper bound. Neighbours are counted within 1.32 times the cation's usual distance to its three nearest anions, and their means are over the cations. The mean bond length averages each kind of bond's median. The formation energy is from the elements' crystals and molecules, with no correction. The electrons' responses are plain r²SCAN's. The spectrum is of independent electrons on a finer mesh, with the empty bands raised by HSE06's shift. Tauc's line is fitted where α is 30,000 to 200,000 per cm, and no gap is given where it ends well below the cells' lowest transitions. The index is at 633 nm, from ε∞ in a finite field, with that spectrum's dispersion.", "check_against_measurements": {"summary": "Against measurements on dense films and bulk glasses of oxides and oxynitrides, this method's mean error, and its root-mean-square error in a change, were: density 1% low and 5% (45 cases); Young's modulus 18% low and 21% (29 cases); index 1% high and 3% (34 cases); dielectric constant κ 3% low and 37% (76 cases); Tauc gap 13% low and 23% (31 cases, and 1 with no value). Over amorphous materials of all sorts, they were 1% high and 2% for 50 bond lengths, and 1% high and 13% for 53 coordination numbers. No formation energy or thermal conductivity was compared.", "properties": {"density": {"bar": "met", "least_change_taken_as_resolved": "12%"}, "Young's modulus": {"bar": "missed, with an error in a change of 21% (23% among films), against a bar of 11% and 64% for predicting no change", "least_change_taken_as_resolved": "26%"}, "refractive index": {"bar": "missed, with an error in a change of 4.1% among films, against a bar of 3.5% and 19% for predicting no change", "least_change_taken_as_resolved": "7%"}, "dielectric constant κ": {"bar": "missed, with an error in a change of 37% (45% among films), against a bar of 15% and 90% for predicting no change", "least_change_taken_as_resolved": "57%"}, "Tauc gap": {"bar": "missed, with an error in a change of 23%, against a bar of 9% and 39% for predicting no change", "least_change_taken_as_resolved": "26%"}, "mean bond length": {"bar": "missed, with an error in a change of 2.7% among films, against a bar of 2% and 22% for predicting no change", "least_change_taken_as_resolved": "4%"}, "mean coordination number": {"bar": "missed, with an error in a change of 13% (15% among films), against a bar of 10% and 69% for predicting no change", "least_change_taken_as_resolved": "17%"}}}, "atoms_in_the_cell": {"Al": 23, "B": 4, "O": 63, "P": 9}, "density_g_per_cm3": 3.041, "youngs_modulus_gpa": 146.02, "mean_coordination": 4.361, "mean_bond_length_angstrom": 1.707, "formation_energy_ev_per_atom": -2.934, "bulk_modulus_gpa": 107.235, "shear_modulus_gpa": 57.35, "failures": [], "structure_from_the_learned_potential": {"cubic_cell_side_angstrom": 10.199, "positions_angstrom": {"Al": [[5.185, 8.128, 0.62], [4.04, 9.913, 4.716], [1.355, 1.447, 9.039], [6.691, 9.095, 5.892], [2.055, 5.697, 6.793], [8.31, 3.857, 2.96], [1.862, 8.504, 8.359], [9.371, 6.88, 6.752], [7.489, 4.542, 8.335], [7.996, 0.947, 2.041], [5.262, 5.235, 2.849], [4.446, 0.46, 7.63], [7.769, 7.079, 9.639], [10.15, 3.838, 7.336], [4.347, 7.451, 7.956], [3.915, 5.25, 10.055], [10.037, 7.645, 3.697], [5.632, 2.58, 9.526], [0.848, 2.204, 1.873], [6.645, 6.587, 6.751], [4.694, 3.972, 7.446], [7.258, 10.126, 9.37], [8.893, 2.775, 0.062]], "B": [[2.527, 2.824, 6.963], [9.865, 5.001, 4.742], [9.836, 9.384, 8.069], [6.582, 4.648, 0.842]], "O": [[9.629, 4.85, 3.426], [1.635, 7.489, 3.586], [7.977, 0.164, 5.84], [1.497, 8.197, 10.113], [1.529, 3.864, 1.806], [6.65, 8.468, 9.816], [8.065, 1.057, 0.232], [6.277, 3.322, 8.059], [7.343, 4.897, 6.379], [2.63, 7.028, 7.714], [0.795, 10.115, 8.386], [1.266, 2.673, 7.791], [2.728, 6.001, 5.218], [0.128, 8.188, 7.554], [0.406, 5.555, 7.448], [9.906, 3.965, 5.611], [4.263, 3.724, 9.265], [8.864, 0.641, 3.563], [4.394, 0.924, 3.468], [5.149, 5.787, 7.484], [9.316, 7.506, 0.036], [7.865, 7.637, 5.977], [3.606, 1.982, 7.336], [3.808, 8.182, 4.537], [9.847, 4.503, 0.279], [0.073, 1.075, 5.66], [6.339, 8.864, 4.137], [6.553, 1.806, 2.592], [3.736, 6.21, 2.976], [7.312, 9.486, 1.94], [2.228, 0.874, 1.741], [2.345, 0.217, 5.036], [2.929, 4.206, 7.09], [9.063, 2.556, 1.963], [4.542, 1.786, 1.148], [2.983, 1.014, 9.623], [0.376, 1.96, 0.146], [5.743, 0.822, 8.902], [6.923, 3.296, 0.354], [5.285, 3.504, 5.775], [7.084, 5.495, 9.971], [8.255, 7.478, 3.175], [2.135, 5.185, 10.017], [5.134, 4.976, 1.083], [8.864, 3.413, 8.472], [0.788, 6.323, 1.48], [3.529, 9.196, 8.096], [5.965, 7.467, 2.09], [4.357, 6.996, 9.757], [5.992, 5.507, 4.487], [1.007, 1.877, 3.569], [5.796, 8.111, 7.148], [2.101, 2.633, 5.576], [8.563, 9.634, 8.313], [7.424, 3.375, 4.425], [0.105, 8.591, 2.035], [8.065, 6.363, 8.039], [4.126, 9.524, 0.962], [9.994, 6.366, 5.111], [5.163, 0.045, 6.039], [9.911, 9.008, 4.837], [7.079, 4.834, 2.171], [4.704, 3.426, 3.096]], "P": [[5.083, 2.033, 2.718], [2.962, 6.975, 4.067], [1.453, 1.439, 4.915], [9.185, 0.131, 4.935], [3.403, 0.658, 0.846], [7.031, 8.314, 2.886], [6.482, 4.234, 5.237], [1.008, 4.891, 0.808], [0.388, 7.733, 0.841]]}}, "structure_relaxed_by_dft": {"cubic_cell_side_angstrom": 10.212, "positions_angstrom": {"Al": [[5.192, 8.142, 0.628], [4.034, 9.939, 4.716], [1.358, 1.449, 9.052], [6.694, 9.108, 5.898], [2.064, 5.711, 6.807], [8.323, 3.862, 2.962], [1.863, 8.518, 8.373], [9.381, 6.891, 6.765], [7.498, 4.546, 8.344], [8.009, 0.944, 2.047], [5.262, 5.234, 2.847], [4.453, 0.459, 7.635], [7.78, 7.084, 9.654], [10.167, 3.837, 7.354], [4.35, 7.469, 7.981], [3.921, 5.253, 10.061], [10.042, 7.653, 3.702], [5.644, 2.577, 9.528], [0.846, 2.202, 1.876], [6.655, 6.604, 6.774], [4.703, 3.977, 7.451], [7.269, 10.137, 9.381], [8.902, 2.779, 0.06]], "B": [[2.539, 2.828, 6.972], [9.879, 5.008, 4.755], [9.851, 9.399, 8.077], [6.591, 4.651, 0.839]], "O": [[9.641, 4.854, 3.436], [1.621, 7.458, 3.583], [7.988, 0.16, 5.841], [1.485, 8.213, 10.124], [1.517, 3.868, 1.808], [6.662, 8.48, 9.835], [8.07, 1.055, 0.237], [6.289, 3.324, 8.063], [7.343, 4.913, 6.387], [2.634, 7.033, 7.746], [0.803, 10.132, 8.391], [1.274, 2.678, 7.809], [2.752, 6.048, 5.249], [0.131, 8.202, 7.557], [0.408, 5.558, 7.456], [9.924, 3.97, 5.629], [4.275, 3.727, 9.273], [8.874, 0.656, 3.57], [4.406, 0.929, 3.472], [5.157, 5.799, 7.504], [9.325, 7.511, 0.036], [7.874, 7.657, 6.002], [3.625, 1.986, 7.342], [3.79, 8.217, 4.493], [9.868, 4.5, 0.265], [0.067, 1.076, 5.658], [6.352, 8.857, 4.147], [6.565, 1.8, 2.594], [3.737, 6.209, 2.991], [7.329, 9.494, 1.96], [2.237, 0.879, 1.747], [2.343, 0.229, 5.044], [2.937, 4.215, 7.091], [9.071, 2.564, 1.963], [4.553, 1.781, 1.152], [2.986, 1.022, 9.643], [0.374, 1.954, 0.149], [5.752, 0.82, 8.908], [6.935, 3.296, 0.342], [5.297, 3.52, 5.781], [7.097, 5.501, 9.98], [8.265, 7.479, 3.179], [2.143, 5.174, 10.029], [5.138, 4.98, 1.079], [8.876, 3.414, 8.484], [0.784, 6.323, 1.459], [3.535, 9.211, 8.112], [5.975, 7.476, 2.096], [4.364, 7.007, 9.78], [5.998, 5.512, 4.478], [1.008, 1.884, 3.574], [5.796, 8.125, 7.164], [2.092, 2.634, 5.588], [8.578, 9.657, 8.329], [7.433, 3.396, 4.428], [0.104, 8.589, 2.037], [8.082, 6.367, 8.051], [4.132, 9.54, 0.958], [9.993, 6.38, 5.123], [5.162, 0.036, 6.041], [9.92, 9.025, 4.828], [7.088, 4.832, 2.171], [4.726, 3.424, 3.096]], "P": [[5.098, 2.031, 2.716], [2.961, 6.986, 4.068], [1.446, 1.447, 4.918], [9.193, 0.131, 4.935], [3.407, 0.659, 0.847], [7.041, 8.317, 2.894], [6.489, 4.251, 5.239], [1.01, 4.891, 0.801], [0.382, 7.736, 0.839]]}}, "run_times": ["melt and quench on the learned potential PET-MAD-S 1.6, 6 runs (99 atoms): 6,746 to 7,135 s each on 4 vCPUs (AMD EPYC).", "r²SCAN+rVV10 relaxation in VASP, 6 runs (99 atoms): 159 to 394 s each on 16 vCPUs (AMD EPYC, Intel Xeon).", "r²SCAN response to a field in VASP, 4 runs (99 atoms): 501 to 1,699 s each on 16 vCPUs (AMD EPYC, Intel Xeon).", "r²SCAN+rVV10 force constants in VASP, 4 runs (99 atoms): 382 to 448 s each on 16 vCPUs (AMD EPYC, Intel Xeon).", "r²SCAN+rVV10 elastic constants in VASP, 5 runs (99 atoms): 501 to 1,023 s each on 16 vCPUs (AMD EPYC, Intel Xeon).", "HSE06 levels in VASP, 4 runs (99 atoms): 103 to 158 s each on 16 vCPUs (AMD EPYC, Intel Xeon).", "r²SCAN optical spectrum in VASP, 4 runs (99 atoms): 340 to 656 s each on 16 vCPUs (AMD EPYC).", "r²SCAN+rVV10 elastic constants in VASP, with no result: 601 s on 16 vCPUs (AMD EPYC)."]}